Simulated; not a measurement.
{"material": "amorphous Si₀.₆Zr₀.₄O₂ on GaAs", "family": "amorphous insulators on silicon, germanium and other cubic channels", "design": {"channel": "GaAs", "host": "Si", "guest": "Zr", "share": 0.4, "nitrogen": 0}, "what": "one periodic stack of amorphous Si₀.₆Zr₀.₄O₂ and GaAs(001), with two interfaces", "formula": "Ga48Zr18As40O102Si27", "method": "A stack is periodic, with two abrupt interfaces on GaAs(001), and has no native oxide, interlayer, hydrogen or fixed charge. Both of the channel's faces end in Ga. The insulator has just enough extra anions to take the electrons of the faces' cut bonds. The insulator was melted and quenched between the faces by the learned potential PET-MAD, with every mass set to 25 u, under restraints that keep the channel whole, its back bonds free of anions, the anions apart and the film unpolarised. Then r²SCAN relaxed it for up to about eight steps at one k-point, with the channel's inner planes held, and lined up the two sides by the potentials at their atoms. The insulator's edges are medians over 6 cells of the glass alone, which PET-MAD quenched and r²SCAN relaxed. They are from PBE0 with 1/ε∞ of exact exchange, in one snapshot of PET-MAD's zero-point and 300 K vibrations. The channel's edges are HSE06's at r²SCAN's lattice, with the valence edge raised as spin–orbit coupling raises r²SCAN's. The code is our DFT code, but for the channel's lattice and spin–orbit shift and the glass's ε∞, which are VASP's.", "check_against_measurements": {"summary": "This method failed its check, against internal photoemission from one group on 12 channels and photoemission from seven groups on silicon. Between channels, a change in the insulator's conduction edge over the channel's valence edge was 0.68 eV off (root mean square), where 0.5 was allowed and predicting no change gives 0.70. A change of insulator was 0.69 eV off for electrons, against 0.64, and 0.87 for holes, against 0.92. Without silica, both were about twice as far off as predicting no change. Against internal photoemission, the conduction edges of insulators other than silica lay 0.5 eV too low on silicon, on average, and 0.5 eV too high on germanium. Barriers for holes were 0.7 eV too high on average, and Al₂O₃'s and HfO₂'s on silicon 0.9 to 2.3 eV too high. Nine of the alloy channels weren't compared, SiGe among them. The channel's gap, which the barrier for electrons subtracts, is unchecked, as are the density, the permittivity and the bonds.", "properties": {}}, "caveats": ["The potential feels no long-range field, and it sets where the ions near the interface end up, and so the interface's dipole. Melting eight pairs again in r²SCAN moved their mean barriers by up to 0.7 eV, and the standard errors leave that out.", "A stack has a gap if r²SCAN gives it over 0.3 eV at its one k-point. The others are averaged in, and the mean is unsound if they are the majority.", "By our own rule, a cell is partly crystallised if its cations' strongest Bragg peak is over half a perfect crystal's. Glassy ones have 0.15 to 0.4 of it, and some lie between.", "The hybrid's gaps of these glasses can miss those of real films by about 2 eV either way. Silica's is 9.9 eV against a measured 8.9 (Afanas'ev and Stesmans, 2000)."], "this_stack": {"electron_barrier_ev": 3.253, "hole_barrier_ev": 3.264, "r2scan_gap_at_one_k_point_ev": 1.849}, "mean_of_all_stacks": {"electron_barrier_ev": 2.834, "hole_barrier_ev": 3.685, "percent_with_a_gap": 100.0}, "partly_crystallised": false, "strongest_bragg_peak_of_the_cations": 0.208, "mean_atom_of_the_channel_faces": {"bonds_to_insulator_anions": 1.938, "bonds_to_insulator_cations": 0.0, "bonds_along_the_face": 0.0, "share_with_under_four_bonds": 0.062}, "largest_force_left_ev_angstrom": 0.046, "quench_ps": 13.8, "structure_from_learned_potential": {"lattice_angstrom": [[11.336, 0.0, 0.0], [0.0, 11.336, 0.0], [0.0, 0.0, 34.134]], "sites_fractional": [["Ga", 0.9886, 0.0218, 0.4162], ["Ga", 0.2189, 0.2135, 0.4207], ["Ga", 0.0028, 0.4898, 0.407], ["Ga", 0.2151, 0.7071, 0.4168], ["Ga", 0.5195, 0.9953, 0.4231], ["Ga", 0.7738, 0.2884, 0.4068], ["Ga", 0.5145, 0.5223, 0.4151], ["Ga", 0.7272, 0.7348, 0.4111], ["As", 0.132, 0.3599, 0.3726], ["As", 0.3779, 0.1175, 0.3805], ["As", 0.114, 0.8712, 0.3793], ["As", 0.3687, 0.6234, 0.3741], ["As", 0.6195, 0.3845, 0.3714], ["As", 0.8685, 0.1297, 0.3711], ["As", 0.6208, 0.8765, 0.3728], ["As", 0.8748, 0.627, 0.3724], ["Ga", 0.0009, 0.2495, 0.3305], ["Ga", 0.2518, 0.9961, 0.3362], ["Ga", 1.0, 0.7537, 0.3325], ["Ga", 0.251, 0.4953, 0.3321], ["Ga", 0.4932, 0.2457, 0.3343], ["Ga", 0.7465, 0.9975, 0.3313], ["Ga", 0.4939, 0.75, 0.3323], ["Ga", 0.7503, 0.502, 0.3308], ["As", 0.125, 0.125, 0.2906], ["As", 0.375, 0.375, 0.2906], ["As", 0.125, 0.625, 0.2906], ["As", 0.375, 0.875, 0.2906], ["As", 0.625, 0.125, 0.2906], ["As", 0.875, 0.375, 0.2906], ["As", 0.625, 0.625, 0.2906], ["As", 0.875, 0.875, 0.2906], ["Ga", 0.0, 0.0, 0.2491], ["Ga", 0.25, 0.25, 0.2491], ["Ga", 0.0, 0.5, 0.2491], ["Ga", 0.25, 0.75, 0.2491], ["Ga", 0.5, 0.0, 0.2491], ["Ga", 0.75, 0.25, 0.2491], ["Ga", 0.5, 0.5, 0.2491], ["Ga", 0.75, 0.75, 0.2491], ["As", 0.125, 0.375, 0.2076], ["As", 0.375, 0.125, 0.2076], ["As", 0.125, 0.875, 0.2076], ["As", 0.375, 0.625, 0.2076], ["As", 0.625, 0.375, 0.2076], ["As", 0.875, 0.125, 0.2076], ["As", 0.625, 0.875, 0.2076], ["As", 0.875, 0.625, 0.2076], ["Ga", 0.0, 0.25, 0.1661], ["Ga", 0.25, 0.0, 0.1661], ["Ga", 0.0, 0.75, 0.1661], ["Ga", 0.25, 0.5, 0.1661], ["Ga", 0.5, 0.25, 0.1661], ["Ga", 0.75, 0.0, 0.1661], ["Ga", 0.5, 0.75, 0.1661], ["Ga", 0.75, 0.5, 0.1661], ["As", 0.125, 0.125, 0.1245], ["As", 0.375, 0.375, 0.1245], ["As", 0.125, 0.625, 0.1245], ["As", 0.375, 0.875, 0.1245], ["As", 0.625, 0.125, 0.1245], ["As", 0.875, 0.375, 0.1245], ["As", 0.625, 0.625, 0.1245], ["As", 0.875, 0.875, 0.1245], ["Ga", 0.0023, 0.9978, 0.0829], ["Ga", 0.2468, 0.2537, 0.0857], ["Ga", 0.0027, 0.499, 0.0825], ["Ga", 0.2518, 0.7512, 0.0817], ["Ga", 0.5063, 0.99, 0.0829], ["Ga", 0.7554, 0.2481, 0.0842], ["Ga", 0.4986, 0.5012, 0.0843], ["Ga", 0.7465, 0.7579, 0.0811], ["As", 0.1299, 0.3695, 0.0407], ["As", 0.3745, 0.1258, 0.049], ["As", 0.1452, 0.8941, 0.0395], ["As", 0.3756, 0.6174, 0.0396], ["As", 0.6331, 0.3811, 0.0464], ["As", 0.8773, 0.1231, 0.0412], ["As", 0.6123, 0.8647, 0.0357], ["As", 0.8838, 0.6346, 0.0424], ["Ga", 0.0366, 0.2122, 0.0023], ["Ga", 0.273, 0.0343, 0.995], ["Ga", 0.0306, 0.7486, 0.0069], ["Ga", 0.2746, 0.4712, 0.9984], ["Ga", 0.502, 0.2524, 0.0132], ["Ga", 0.7237, 0.022, 0.0037], ["Ga", 0.5104, 0.6864, 0.9888], ["Ga", 0.7434, 0.5165, 0.0048], ["O", 0.7568, 0.6895, 0.854], ["Zr", 0.6924, 0.6473, 0.6705], ["O", 0.6437, 0.6092, 0.7258], ["Si", 0.4025, 0.335, 0.476], ["O", 0.2338, 0.0032, 0.7002], ["O", 0.6485, 0.2922, 0.7186], ["O", 0.9667, 0.2224, 0.743], ["O", 0.4036, 0.3521, 0.5229], ["O", 0.644, 0.6115, 0.9804], ["O", 0.5252, 0.2612, 0.7822], ["Si", 0.9221, 0.114, 0.6511], ["O", 0.8895, 0.1207, 0.8441], ["Si", 0.5119, 0.0824, 0.9462], ["O", 0.384, 0.8443, 0.5231], ["O", 0.1079, 0.7323, 0.9622], ["O", 0.3783, 0.5854, 0.8683], ["O", 0.729, 0.2486, 0.5915], ["O", 0.1593, 0.1557, 0.7853], ["Si", 0.0738, 0.2599, 0.7705], ["O", 0.0042, 0.3032, 0.8844], ["O", 0.2157, 0.5459, 0.5137], ["O", 0.9757, 0.8912, 0.5314], ["Si", 0.6324, 0.2255, 0.8111], ["Zr", 0.9249, 0.4174, 0.9276], ["O", 0.202, 0.3585, 0.5837], ["Si", 0.3267, 0.8545, 0.48], ["Zr", 0.8704, 0.2946, 0.8424], ["Zr", 0.7137, 0.5191, 0.8422], ["O", 0.4323, 0.6512, 0.7632], ["O", 0.633, 0.0482, 0.4603], ["O", 0.1151, 0.9116, 0.7617], ["O", 0.5978, 0.5991, 0.891], ["O", 0.9163, 0.9925, 0.4653], ["O", 0.3257, 0.8514, 0.749], ["O", 0.5216, 0.6507, 0.5231], ["O", 0.9653, 0.1794, 0.611], ["Zr", 0.0371, 0.5131, 0.7962], ["O", 0.2743, 0.7311, 0.4647], ["O", 0.804, 0.9462, 0.8798], ["Si", 0.8761, 0.9797, 0.8398], ["O", 0.7573, 0.796, 0.4598], ["O", 0.1192, 0.1333, 0.5378], ["O", 0.9906, 0.6886, 0.5797], ["O", 0.7012, 0.8255, 0.6798], ["O", 0.6258, 0.6251, 0.4367], ["O", 0.8886, 0.3899, 0.4289], ["O", 0.5028, 0.8535, 0.793], ["Si", 0.4614, 0.5769, 0.9068], ["O", 0.0103, 0.9227, 0.8311], ["O", 0.6215, 0.8457, 0.5241], ["O", 0.5906, 0.1268, 0.9852], ["O", 0.806, 0.4186, 0.886], ["Zr", 0.8154, 0.3583, 0.6278], ["O", 0.6003, 0.0091, 0.9175], ["O", 0.8493, 0.2269, 0.6707], ["O", 0.3943, 0.0117, 0.9592], ["O", 0.3129, 0.7142, 0.642], ["O", 0.4639, 0.4379, 0.9179], ["Zr", 0.7928, 0.1955, 0.7298], ["O", 0.7474, 0.0356, 0.718], ["O", 0.9404, 0.474, 0.6111], ["O", 0.7503, 0.5087, 0.5048], ["O", 0.2995, 0.746, 0.8193], ["Si", 0.4298, 0.6736, 0.6171], ["O", 0.1904, 0.2459, 0.6897], ["O", 0.8162, 0.9219, 0.8012], ["O", 0.599, 0.1022, 0.8315], ["O", 0.2683, 0.2987, 0.9143], ["O", 0.5547, 0.8198, 0.8695], ["Zr", 0.129, 0.2048, 0.5892], ["Si", 0.5003, 0.7834, 0.5411], ["Si", 0.6206, 0.1824, 0.477], ["O", 0.5369, 0.6441, 0.6458], ["O", 0.0904, 0.6281, 0.644], ["Si", 0.9654, 0.6143, 0.6207], ["O", 0.0196, 0.5601, 0.9203], ["O", 0.7197, 0.4668, 0.6536], ["O", 0.335, 0.9926, 0.835], ["Si", 0.2065, 0.662, 0.6689], ["Zr", 0.504, 0.9572, 0.838], ["O", 0.7602, 0.2188, 0.7882], ["Zr", 0.1682, 0.0179, 0.8214], ["Zr", 0.3075, 0.4619, 0.5535], ["O", 0.8971, 0.8656, 0.7184], ["O", 0.1708, 0.7687, 0.6996], ["O", 0.0174, 0.3249, 0.8087], ["O", 0.1937, 0.6921, 0.892], ["O", 0.1101, 0.5838, 0.4389], ["O", 0.4074, 0.2605, 0.7146], ["O", 0.6719, 0.3277, 0.8416], ["O", 0.4359, 0.6708, 0.9412], ["O", 0.7047, 0.7956, 0.9243], ["O", 0.0348, 0.0797, 0.6774], ["Si", 0.5209, 0.3102, 0.7373], ["Si", 0.1002, 0.5702, 0.4884], ["O", 0.9889, 0.6662, 0.7756], ["O", 0.634, 0.2017, 0.5234], ["Zr", 0.0721, 0.0212, 0.4986], ["Si", 0.1399, 0.628, 0.9313], ["Si", 0.5455, 0.5664, 0.756], ["O", 0.2142, 0.9413, 0.4856], ["O", 0.7284, 0.2631, 0.4587], ["Si", 0.7297, 0.9369, 0.9199], ["O", 0.8559, 0.6664, 0.6445], ["O", 0.8307, 0.4243, 0.9747], ["Si", 0.7538, 0.1868, 0.5501], ["Si", 0.3906, 0.7738, 0.7818], ["O", 0.2488, 0.5385, 0.6903], ["O", 0.8699, 0.4806, 0.8161], ["O", 0.4472, 0.4557, 0.4566], ["O", 0.2274, 0.5313, 0.9518], ["Zr", 0.9503, 0.8384, 0.7717], ["Zr", 0.123, 0.2036, 0.9137], ["O", 0.1392, 0.0835, 0.874], ["O", 0.1447, 0.385, 0.7559], ["O", 0.0117, 0.4596, 0.4933], ["O", 0.6048, 0.5347, 0.7978], ["O", 0.4779, 0.2072, 0.9257], ["Si", 0.2593, 0.6471, 0.852], ["O", 0.8183, 0.7417, 0.53], ["O", 0.8436, 0.9953, 0.6511], ["O", 0.0346, 0.6889, 0.5031], ["O", 0.1519, 0.1199, 0.9729], ["O", 0.1668, 0.5576, 0.8307], ["O", 0.2128, 0.1107, 0.6291], ["O", 0.002, 0.2717, 0.9548], ["O", 0.4205, 0.9003, 0.4486], ["Zr", 0.2755, 0.3794, 0.713], ["Si", 0.3959, 0.3228, 0.9325], ["O", 0.473, 0.4489, 0.7391], ["Si", 0.2079, 0.8839, 0.7253], ["Si", 0.657, 0.7332, 0.8841], ["Si", 0.9602, 0.7473, 0.5385], ["O", 0.8632, 0.2598, 0.5299], ["O", 0.797, 0.9872, 0.9577], ["Zr", 0.7887, 0.9159, 0.5061], ["Zr", 0.6752, 0.6629, 0.4959], ["Si", 0.794, 0.9247, 0.6908], ["O", 0.3893, 0.56, 0.5917], ["O", 0.4775, 0.7777, 0.5877], ["O", 0.4934, 0.2286, 0.4629], ["O", 0.3853, 0.3414, 0.9814], ["O", 0.7846, 0.0477, 0.5445], ["O", 0.2727, 0.2951, 0.462], ["Si", 0.1746, 0.1092, 0.675], ["O", 0.0992, 0.1182, 0.4425], ["Zr", 0.8561, 0.3839, 0.4898]]}, "structure_after_r2scan": {"lattice_angstrom": [[11.336, 0.0, 0.0], [0.0, 11.336, 0.0], [0.0, 0.0, 34.134]], "sites_fractional": [["Ga", 0.9868, 0.0197, 0.416], ["Ga", 0.2168, 0.2124, 0.4208], ["Ga", 0.0016, 0.4892, 0.4066], ["Ga", 0.216, 0.7054, 0.4163], ["Ga", 0.5149, 0.9973, 0.4211], ["Ga", 0.7726, 0.2864, 0.405], ["Ga", 0.512, 0.5222, 0.4143], ["Ga", 0.7256, 0.7346, 0.4106], ["As", 0.1321, 0.3596, 0.3726], ["As", 0.3761, 0.1198, 0.3797], ["As", 0.1142, 0.8703, 0.3798], ["As", 0.3682, 0.6238, 0.3731], ["As", 0.6179, 0.3844, 0.371], ["As", 0.8686, 0.128, 0.3704], ["As", 0.6197, 0.8764, 0.3723], ["As", 0.8742, 0.6276, 0.3724], ["Ga", 0.0009, 0.2495, 0.3304], ["Ga", 0.2509, 0.9956, 0.3362], ["Ga", 0.0004, 0.7538, 0.3325], ["Ga", 0.2504, 0.4947, 0.3318], ["Ga", 0.4927, 0.2458, 0.3338], ["Ga", 0.7461, 0.9965, 0.3309], ["Ga", 0.4941, 0.7495, 0.3319], ["Ga", 0.7502, 0.5019, 0.3308], ["As", 0.125, 0.125, 0.2906], ["As", 0.375, 0.375, 0.2906], ["As", 0.125, 0.625, 0.2906], ["As", 0.375, 0.875, 0.2906], ["As", 0.625, 0.125, 0.2906], ["As", 0.875, 0.375, 0.2906], ["As", 0.625, 0.625, 0.2906], ["As", 0.875, 0.875, 0.2906], ["Ga", 0.0, 0.0, 0.2491], ["Ga", 0.25, 0.25, 0.2491], ["Ga", 0.0, 0.5, 0.2491], ["Ga", 0.25, 0.75, 0.2491], ["Ga", 0.5, 0.0, 0.2491], ["Ga", 0.75, 0.25, 0.2491], ["Ga", 0.5, 0.5, 0.2491], ["Ga", 0.75, 0.75, 0.2491], ["As", 0.125, 0.375, 0.2076], ["As", 0.375, 0.125, 0.2076], ["As", 0.125, 0.875, 0.2076], ["As", 0.375, 0.625, 0.2076], ["As", 0.625, 0.375, 0.2076], ["As", 0.875, 0.125, 0.2076], ["As", 0.625, 0.875, 0.2076], ["As", 0.875, 0.625, 0.2076], ["Ga", 0.0, 0.25, 0.1661], ["Ga", 0.25, 0.0, 0.1661], ["Ga", 0.0, 0.75, 0.1661], ["Ga", 0.25, 0.5, 0.1661], ["Ga", 0.5, 0.25, 0.1661], ["Ga", 0.75, 0.0, 0.1661], ["Ga", 0.5, 0.75, 0.1661], ["Ga", 0.75, 0.5, 0.1661], ["As", 0.125, 0.125, 0.1245], ["As", 0.375, 0.375, 0.1245], ["As", 0.125, 0.625, 0.1245], ["As", 0.375, 0.875, 0.1245], ["As", 0.625, 0.125, 0.1245], ["As", 0.875, 0.375, 0.1245], ["As", 0.625, 0.625, 0.1245], ["As", 0.875, 0.875, 0.1245], ["Ga", 0.0018, 0.9983, 0.0829], ["Ga", 0.246, 0.2545, 0.0851], ["Ga", 0.0022, 0.4993, 0.0822], ["Ga", 0.2518, 0.7507, 0.0816], ["Ga", 0.5054, 0.9903, 0.0826], ["Ga", 0.755, 0.2483, 0.0842], ["Ga", 0.4979, 0.5016, 0.084], ["Ga", 0.7464, 0.7576, 0.0813], ["As", 0.1279, 0.3697, 0.0395], ["As", 0.374, 0.1263, 0.0484], ["As", 0.1459, 0.8954, 0.0393], ["As", 0.3748, 0.6176, 0.039], ["As", 0.6335, 0.3819, 0.0461], ["As", 0.8768, 0.1234, 0.041], ["As", 0.6112, 0.8636, 0.0351], ["As", 0.8831, 0.6354, 0.042], ["Ga", 0.0348, 0.2118, 0.0014], ["Ga", 0.2727, 0.0346, 0.9941], ["Ga", 0.0301, 0.7505, 0.0069], ["Ga", 0.2739, 0.4715, 0.9978], ["Ga", 0.5026, 0.2533, 0.0131], ["Ga", 0.7239, 0.0216, 0.0037], ["Ga", 0.5117, 0.6894, 0.9887], ["Ga", 0.7432, 0.5176, 0.0044], ["O", 0.7547, 0.6905, 0.854], ["Zr", 0.6935, 0.647, 0.6693], ["O", 0.6447, 0.61, 0.7248], ["Si", 0.4003, 0.3354, 0.475], ["O", 0.2333, 0.0033, 0.7002], ["O", 0.6476, 0.2944, 0.7174], ["O", 0.9652, 0.2282, 0.7404], ["O", 0.405, 0.3524, 0.5221], ["O", 0.6404, 0.6067, 0.9791], ["O", 0.5257, 0.263, 0.7816], ["Si", 0.9224, 0.1123, 0.65], ["O", 0.89, 0.1214, 0.8433], ["Si", 0.5128, 0.0833, 0.9463], ["O", 0.3863, 0.8474, 0.5205], ["O", 0.1104, 0.7304, 0.963], ["O", 0.3772, 0.585, 0.8683], ["O", 0.7308, 0.2485, 0.5895], ["O", 0.1552, 0.1563, 0.7834], ["Si", 0.0714, 0.2619, 0.7688], ["O", 0.0058, 0.307, 0.8834], ["O", 0.2147, 0.5406, 0.5126], ["O", 0.9745, 0.8869, 0.5308], ["Si", 0.6329, 0.2258, 0.8103], ["Zr", 0.9247, 0.4177, 0.9279], ["O", 0.2029, 0.3558, 0.5829], ["Si", 0.325, 0.8527, 0.478], ["Zr", 0.8706, 0.2959, 0.8425], ["Zr", 0.7132, 0.5191, 0.8431], ["O", 0.436, 0.6534, 0.7636], ["O", 0.6281, 0.0477, 0.4582], ["O", 0.1121, 0.9112, 0.7609], ["O", 0.5957, 0.6001, 0.8909], ["O", 0.9135, 0.9912, 0.4649], ["O", 0.3235, 0.8498, 0.749], ["O", 0.5199, 0.6501, 0.5221], ["O", 0.9667, 0.1762, 0.6098], ["Zr", 0.0359, 0.5144, 0.796], ["O", 0.2813, 0.725, 0.4635], ["O", 0.8045, 0.9469, 0.8797], ["Si", 0.8756, 0.9804, 0.8395], ["O", 0.7572, 0.793, 0.4595], ["O", 0.1237, 0.1275, 0.5373], ["O", 0.9908, 0.6848, 0.5791], ["O", 0.7005, 0.8254, 0.6781], ["O", 0.6243, 0.6243, 0.4357], ["O", 0.8866, 0.3881, 0.4268], ["O", 0.5022, 0.8573, 0.7927], ["Si", 0.4597, 0.5768, 0.9071], ["O", 0.009, 0.9226, 0.8305], ["O", 0.6218, 0.8437, 0.5233], ["O", 0.5909, 0.1267, 0.9853], ["O", 0.8047, 0.4179, 0.8864], ["Zr", 0.8158, 0.3571, 0.6267], ["O", 0.6005, 0.0101, 0.9172], ["O", 0.8477, 0.2245, 0.6691], ["O", 0.3949, 0.012, 0.9585], ["O", 0.3148, 0.7159, 0.642], ["O", 0.4636, 0.4375, 0.9173], ["Zr", 0.7907, 0.1966, 0.7286], ["O", 0.7462, 0.0366, 0.7161], ["O", 0.9433, 0.4716, 0.611], ["O", 0.7483, 0.504, 0.503], ["O", 0.3009, 0.7466, 0.8195], ["Si", 0.4291, 0.6752, 0.6161], ["O", 0.1898, 0.2459, 0.688], ["O", 0.8147, 0.9234, 0.8008], ["O", 0.5981, 0.1028, 0.8308], ["O", 0.2686, 0.2977, 0.9142], ["O", 0.552, 0.8198, 0.8691], ["Zr", 0.1311, 0.201, 0.5882], ["Si", 0.4993, 0.7836, 0.5396], ["Si", 0.6188, 0.1814, 0.4753], ["O", 0.5399, 0.6453, 0.6433], ["O", 0.093, 0.6277, 0.6433], ["Si", 0.9678, 0.6122, 0.6204], ["O", 0.0179, 0.5619, 0.9202], ["O", 0.7205, 0.4663, 0.6523], ["O", 0.3324, 0.9934, 0.8336], ["Si", 0.208, 0.6631, 0.6685], ["Zr", 0.5013, 0.959, 0.8381], ["O", 0.7598, 0.2183, 0.7871], ["Zr", 0.1656, 0.0196, 0.8205], ["Zr", 0.3078, 0.4604, 0.553], ["O", 0.8948, 0.8651, 0.7178], ["O", 0.1701, 0.7693, 0.699], ["O", 0.0139, 0.3261, 0.8068], ["O", 0.1922, 0.693, 0.8917], ["O", 0.1099, 0.5833, 0.4381], ["O", 0.4064, 0.262, 0.7146], ["O", 0.6731, 0.327, 0.8411], ["O", 0.4345, 0.671, 0.9412], ["O", 0.7025, 0.7966, 0.9241], ["O", 0.0342, 0.0799, 0.6769], ["Si", 0.5206, 0.3124, 0.7369], ["Si", 0.0993, 0.5668, 0.4872], ["O", 0.9866, 0.6659, 0.7749], ["O", 0.6345, 0.1983, 0.5217], ["Zr", 0.0703, 0.0183, 0.4978], ["Si", 0.1394, 0.6281, 0.9312], ["Si", 0.5479, 0.5677, 0.7558], ["O", 0.207, 0.9318, 0.4838], ["O", 0.728, 0.2599, 0.4569], ["Si", 0.7295, 0.9376, 0.9198], ["O", 0.8587, 0.6649, 0.6444], ["O", 0.8339, 0.4248, 0.9755], ["Si", 0.7544, 0.1839, 0.5483], ["Si", 0.3909, 0.7752, 0.782], ["O", 0.2503, 0.5403, 0.6901], ["O", 0.8703, 0.4828, 0.8172], ["O", 0.4391, 0.457, 0.4549], ["O", 0.2272, 0.5296, 0.9506], ["Zr", 0.9476, 0.8385, 0.7713], ["Zr", 0.1224, 0.2038, 0.9131], ["O", 0.1369, 0.0858, 0.8726], ["O", 0.1448, 0.3856, 0.7548], ["O", 0.0103, 0.4563, 0.4908], ["O", 0.6096, 0.5344, 0.797], ["O", 0.479, 0.2081, 0.9257], ["Si", 0.2589, 0.6477, 0.852], ["O", 0.8178, 0.7362, 0.5294], ["O", 0.8451, 0.9927, 0.6499], ["O", 0.0345, 0.6851, 0.5026], ["O", 0.1516, 0.1209, 0.9721], ["O", 0.1675, 0.5587, 0.8298], ["O", 0.2131, 0.1065, 0.6284], ["O", 0.9969, 0.2671, 0.9534], ["O", 0.4104, 0.9053, 0.4452], ["Zr", 0.2742, 0.379, 0.7118], ["Si", 0.3958, 0.3229, 0.9326], ["O", 0.4752, 0.4512, 0.7387], ["Si", 0.2067, 0.8836, 0.7251], ["Si", 0.6545, 0.734, 0.8841], ["Si", 0.9596, 0.7434, 0.5379], ["O", 0.8643, 0.2543, 0.5274], ["O", 0.7968, 0.9864, 0.9576], ["Zr", 0.7891, 0.9117, 0.5058], ["Zr", 0.6741, 0.6591, 0.495], ["Si", 0.7931, 0.9244, 0.6896], ["O", 0.3867, 0.5609, 0.5913], ["O", 0.4726, 0.7789, 0.586], ["O", 0.493, 0.2317, 0.4612], ["O", 0.3856, 0.3421, 0.9812], ["O", 0.7844, 0.0445, 0.5438], ["O", 0.2701, 0.2924, 0.4624], ["Si", 0.1744, 0.1078, 0.6743], ["O", 0.0972, 0.1165, 0.442], ["Zr", 0.8546, 0.38, 0.4878]]}, "definitions": "The barrier for holes is the channel's valence edge less the insulator's, and that for electrons is the insulator's conduction edge less the channel's. By our own rule, the glass's valence edge passes over one filled level for every 20 anions, which in oxides usually puts it 0.2 to 0.7 eV under the highest, and with nitrogen can put it further. Its conduction edge passes over up to as many empty levels that are spread over fewer than ten atoms.", "run_times": ["r²SCAN and HSE06 on the channel's crystal in our DFT code (8 atoms): 46 s on 16 vCPUs (Intel Xeon).", "melt, quench and vibrations of the glass with PET-MAD, 6 runs (105 atoms): 914 to 1,838 s each on 4 vCPUs (AMD EPYC, Intel Xeon).", "r²SCAN relaxation of the glass in our DFT code, 6 runs (105 atoms): 167 to 313 s each on 16 vCPUs (AMD EPYC).", "levels of the glass in our DFT code, once with HSE06 and twice with dielectric-dependent PBE0, 6 runs (105 atoms): 193 to 270 s each on 16 vCPUs (AMD EPYC).", "melt and quench of the insulator on the channel with PET-MAD, 10 runs (235 atoms): 821 to 1,258 s each on 16 vCPUs (AMD EPYC).", "r²SCAN relaxation of the stack in our DFT code, 10 runs (235 atoms): 200 to 615 s each on 16 vCPUs (AMD EPYC, Intel Xeon)."]}